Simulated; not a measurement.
{"formula": "PdSiSe3", "space_group": "C2/m", "property": "Seebeck coefficient against doping and temperature", "of": {"carriers": "electrons"}, "method": {"name": "Boltzmann equation at a constant relaxation time, on r²SCAN's bands with spin–orbit coupling and without rVV10", "program": "The DFT code and BoltzTraP2 26.3.1", "known_error": "In our only tests with gaps over 1 eV in r²SCAN, on three oxides and TiCoSb, whose gaps reach 2.2 eV, it fell short of all 14 measured coefficients, typically by a third. Our checks add no k-points between the lines that a note describes, so a value can occasionally be off by several times what they show, above all where many bands cross near an edge, as in a supercell."}, "notes": ["Each mass is that of one parabolic band with as many electrons and the same conductivity or Seebeck coefficient. Those are of the electrons alone, and count the undoped crystal's own among them.", "The values without an axis are for grains of all orientations side by side. In so low a symmetry the axes are the conductivity's principal ones, which are found anew at each doping and temperature.", "While one sign of carrier conducts, the coefficient depends on how the relaxation time changes with energy, and not on its length. The second set of values has scattering in proportion to the density of states, which in doped crystals missed measurements by more, nearly always falling short, and sometimes had the wrong sign.", "The highest power factor is sought among the dopings of 10¹⁷ to 10²¹ per cm³ that give the coefficient the carriers' own sign, and leave the Fermi level within 0.5 eV of the gap.", "Doping only moves the Fermi level in the static crystal's bands, which is crude at 10²¹ per cm³. Phonon drag and polarons are left out, and whether the crystal can be so doped or so heated isn't calculated.", "The remaining notes are on the crystal's structure and ground state.", "The gap in r²SCAN+rVV10 is typically 20 to 30% too narrow, by our tests."], "caution": "Some of these results are doubtful; see the notes after them.", "values": {"net_doping_per_cm3": [1e+18, 1e+19, 1e+20, 1e+21], "seebeck_coefficient_microvolt_per_K": {"300 K": [-467, -273, -114, -41], "600 K": [-580, -383, -202, -83], "900 K": [-629, -456, -267, -118]}, "seebeck_coefficient_with_scattering_by_density_of_states_microvolt_per_K": {"300 K": [-406, -213, -55, -1], "600 K": [-498, -302, -119, -7], "900 K": [-553, -364, -173, -28]}, "seebeck_coefficient_by_axis_microvolt_per_K": {"best conducting": {"300 K": [-472, -279, -121, -49], "600 K": [-593, -397, -217, -96], "900 K": [-655, -475, -286, -134]}, "second": {"300 K": [-465, -271, -110, -27], "600 K": [-569, -372, -189, -59], "900 K": [-610, -435, -245, -89]}, "third": {"300 K": [-450, -255, -90, -34], "600 K": [-549, -352, -171, -74], "900 K": [-528, -425, -238, -106]}}, "conductivity_over_relaxation_time_1e18_per_ohm_m_s": {"300 K": [0.062, 0.62, 5.5, 33], "600 K": [0.051, 0.5, 4.6, 30], "900 K": [0.043, 0.4, 3.8, 27]}, "conductivity_over_relaxation_time_by_axis_1e18_per_ohm_m_s": {"best conducting": {"300 K": [0.087, 0.87, 8.0, 59], "600 K": [0.076, 0.76, 7.2, 56], "900 K": [0.069, 0.65, 6.2, 50]}, "second": {"300 K": [0.082, 0.81, 7.1, 34], "600 K": [0.064, 0.63, 5.7, 31], "900 K": [0.05, 0.46, 4.3, 26]}, "third": {"300 K": [0.018, 0.17, 1.3, 4.6], "600 K": [0.012, 0.11, 0.96, 4.5], "900 K": [0.0089, 0.079, 0.71, 4.1]}}, "undoped_seebeck_coefficient_microvolt_per_K": {"600 K": -634, "900 K": -450}, "undoped_seebeck_coefficient_with_scattering_by_density_of_states_microvolt_per_K": {"600 K": -907, "900 K": -615}, "undoped_seebeck_coefficient_by_axis_microvolt_per_K": {"best conducting": {"600 K": -830, "900 K": -574}, "second": {"600 K": -647, "900 K": -461}, "third": {"600 K": 114, "900 K": 129}}, "undoped_conductivity_over_relaxation_time_1e18_per_ohm_m_s": {"600 K": 0.00016, "900 K": 0.012}, "undoped_conductivity_over_relaxation_time_by_axis_1e18_per_ohm_m_s": {"best conducting": {"600 K": 0.00022, "900 K": 0.018}, "second": {"600 K": 0.0002, "900 K": 0.014}, "third": {"600 K": 6e-05, "900 K": 0.004}}, "undoped_carriers_of_each_sign_per_cm3": {"600 K": 2500000000000000.0, "900 K": 2.4e+17}, "fermi_level_above_the_conduction_band_bottom_eV": {"300 K": [-0.08, -0.01, 0.08, 0.27], "600 K": [-0.22, -0.09, 0.04, 0.25], "900 K": [-0.39, -0.21, -0.02, 0.22]}, "conductivity_mass_in_electron_masses": {"300 K": [0.45, 0.46, 0.51, 0.86], "600 K": [0.56, 0.56, 0.61, 0.93], "900 K": [0.71, 0.71, 0.75, 1.0]}, "seebeck_mass_in_electron_masses": {"300 K": [0.81, 0.82, 0.91, 1.4], "600 K": [0.97, 0.98, 1.1, 1.4], "900 K": [1.2, 1.2, 1.2, 1.5]}, "highest_power_factor_over_relaxation_time_1e10_W_per_m_K2_s": {"300 K": 7.1, "600 K": 22, "900 K": 38}, "doping_at_that_power_factor_per_cm3": {"300 K": 9e+19, "600 K": 4e+20, "900 K": 6e+20}, "seebeck_coefficient_at_that_power_factor_microvolt_per_K": {"300 K": -120, "600 K": -121, "900 K": -142}, "gap_of_these_bands_eV": 1.14}, "structure": {"cell": {"a": 14.611, "b": 3.579, "c": 9.483, "beta": 105.62}, "sites": [["Pd", "4i", 0.1099, 0, 0.4717], ["Si", "4i", 0.4145, 0, 0.1965], ["Se", "4i", 0.1286, 0, 0.9604], ["Se", "4i", 0.321, 0, 0.3548], ["Se", "4i", 0.4242, 0, 0.7116]], "relaxed_in": "r²SCAN+rVV10", "starting_structure": "a calculated one from the Alexandria database"}, "ground_state": {"method": "r²SCAN+rVV10", "program": "dft", "energy_above_hull_meV_per_atom": 0, "magnetic_order": "none"}, "notes_on_the_results": {"notes": ["The undoped crystal's own electrons and holes change the coefficient by 10 μV/K or more up to 10¹⁸ per cm³ at 900 K, and the second set's often at heavier doping and lower temperature too. Those values hang on the gap, and on giving electrons and holes the same relaxation time. r²SCAN usually makes a gap too narrow.", "The bands have a gap of 1.14 eV, against a gap of 1.15 eV without spin–orbit coupling.", "Within 0.3 eV of their bottom, the conduction bands have minima at a point near k = (0.01, 0.23, −0.5) (2 valleys). Here k is in the reciprocal axes of the conventional cell. Valleys with a barrier of under 15 meV between them count as one. Where two bands cross, the interpolation can make the crossing look like a valley.", "The sums count the calculated bands' states within 1.2 eV of the band edges, with BoltzTraP2's limit on the Fermi function's argument (fd._FD_XMAX) set to 60. For the second set, our script finds the mean squared velocity at each energy in bins of 0.005 meV, on up to eight randomly shifted k-meshes.", "BoltzTraP2 interpolated the bands from 1,957 k-points that symmetry leaves distinct, and misses further points near the edges by about 1 meV. The crystal's lattice planes lie up to 9.1 Å apart, so each k-point near a band edge was put on a line of 16 across the zone, at right angles to those planes. As a check, the sums were repeated with lines of half as many, and with a Fourier series that is smoother from one line to the next, each time with other random shifts. That changes the given tables of Seebeck coefficients and conductivities by 1% or less, with a coefficient's size taken as at least 86 μV/K and at most 500.", "The undoped values hang on the gap, and the coefficient above all on the assumption that electrons and holes have the same relaxation time. At 600 K they hold only for a perfect crystal, since a real one's defects can outnumber so few carriers. At 300 K so few carriers cross the gap that they aren't given.", "The remaining notes are on the crystal's structure and ground state.", "The crystal's relaxation moved far from the starting structure."]}, "run_times": {"this_property": ["r²SCAN single point, 2 runs (10 atoms): 13 s (60 k-points) and 28 s (180 k-points) on 4 vCPUs (AMD EPYC).", "r²SCAN single point with band energies (10 atoms, 60 k-points, bands at 89 k-points): 10 s on 16 vCPUs (AMD EPYC).", "r²SCAN single point with band energies, 3 runs (10 atoms, 60 k-points): from 11 s (bands at 15 k-points) to 17 s (bands at 41 k-points) on 4 vCPUs (AMD EPYC), summing to 44 s.", "r²SCAN+SOC single point with band energies, 3 runs (10 atoms, 60 k-points): from 49 s (bands at 130 k-points) to 1.9 min (bands at 225 k-points) on 16 vCPUs (Intel Xeon), summing to 3.8 min.", "r²SCAN+SOC single point with band energies, 7 runs (10 atoms, 60 k-points): from 69 s (bands at 228 k-points) to 2.4 min (bands at 227 k-points) on 16 vCPUs (Intel Xeon), summing to 12 min.", "BoltzTraP2, band interpolation and Boltzmann transport, 3 runs (10 atoms, 10 bands): from 42 s (989 irreducible k-points) to 64 s (1,957 irreducible k-points) on 4 vCPUs (AMD EPYC), summing to 2.7 min.", "BoltzTraP2, band interpolation and search for valleys (10 atoms, 10 bands, 371 irreducible k-points): 4 s on 4 vCPUs (AMD EPYC).", "Together these used 4.6 vCPU-hours."]}}